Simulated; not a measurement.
{"formula": "Bi2GeS4", "space_group": "Pnma", "property": "Bader charges", "method": {"name": "r²SCAN+rVV10, with Bader's analysis of the density", "program": "our DFT code", "known_error": "In our tests on over 100 crystals, our DFT code's and VASP's mean charges of an element differed by 0.01 e in the median, and by about 0.3 e at most, in perchlorates, where our DFT code's match a calculation with all the electrons."}, "notes": ["Sites are numbered by element in the order of the structure's list, and are given only where an element's atoms differ by 0.05 e or more.", "A Bader charge is not an oxidation state: in a salt it's usually smaller, and in an alloy it also counts how the atoms share the space.", "Our own script averages the atoms' charges, and gives any maximum of the density on a bond between two like atoms of a non-metal or metalloid to those atoms.", "The values leave out spin–orbit coupling.", "The remaining notes are on the crystal's structure and ground state.", "Without spin–orbit coupling, the gap in r²SCAN+rVV10 of a compound of Pb, Bi or Po can be far wider than the real one, as it is in PbTe and Bi₂Te₃.", "With spin–orbit coupling a gap in r²SCAN+rVV10 is usually too narrow, so it needn't be nearer the real one than the gap without."], "caution": "The crystal's structure or ground state is in some doubt; see the notes after the results.", "values": {"mean_charges_e": {"Bi": 1.35, "Ge": 0.91, "S": -0.9}, "charges_of_unlike_sites_e": {"S1": -0.91, "S2": -0.83, "S3": -0.92, "S4": -0.95}, "mean_basin_volumes_Å3": {"Bi": 22.4, "Ge": 19.9, "S": 26.8}}, "structure": {"cell": {"a": 11.921, "b": 3.934, "c": 14.656}, "sites": [["Bi", "4c", 0.0642, 0.25, 0.1026], ["Bi", "4c", 0.0893, 0.25, 0.5978], ["Ge", "4c", 0.2247, 0.25, 0.8226], ["S", "4c", 0.0309, 0.25, 0.7844], ["S", "4c", 0.0602, 0.25, 0.408], ["S", "4c", 0.2569, 0.25, 0.2104], ["S", "4c", 0.3509, 0.25, 0.4867]], "relaxed_in": "r²SCAN+rVV10", "starting_structure": "a guess, made by putting other elements into another crystal's structure, and relaxing or resizing it with learned potentials"}, "ground_state": {"method": "r²SCAN+rVV10", "program": "our DFT code", "energy_above_hull_meV_per_atom": 60, "magnetic_order": "none"}, "notes_on_the_results": {"notes": ["The remaining notes are on the crystal's structure and ground state.", "The ground state's band edges weren't searched for again with spin–orbit coupling, so its gap with that may be too wide."]}, "run_times": {"this_property": ["Our DFT code, r²SCAN+rVV10 single point with Bader charges (28 atoms, 56 k-points): 25 s on 16 vCPUs (AMD EPYC)."]}}